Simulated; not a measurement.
{"formula": "CaFeF5", "space_group": "P2_1/c", "property": "infrared spectrum", "method": {"name": "r²SCAN+U (U = 2.5 eV on Fe), from the harmonic vibrations at Γ and the Born charges, with those charges from Berry phases, and with the electronic permittivity in HSE06", "program": "dft", "known_error": "In our tests of r²SCAN on 200 measured infrared and Raman lines of 41 crystals, half of the frequencies were within 1.6% and nine in ten within 7%, soft ones worst, but no intensity was compared with a measurement; none of those tests was on a magnet."}, "notes": ["In our tests HSE06's electronic permittivity was 5% below the measured one in MnO, and 7 to 25% below PBEsol+U's in four oxides.", "By symmetry, the optical modes are 21Ag + 21Bg, seen in Raman spectra alone; and 20Au + 19Bu, seen in infrared spectra alone.", "Only a few kinds of bond are examined in naming a mode's motion, so it may also stretch others.", "The lines are at their harmonic, transverse frequencies. Stability away from Γ wasn't calculated. Intensities are areas, averaged over directions and for a mole of the formula as it's written. A relative one has the largest as 100, and is null where symmetry forbids the line. Brackets give the direction of the field that is absorbed. Only the main shares of the kinetic energy are given.", "The remaining notes are on the crystal's structure and ground state.", "In our tests on five chlorides and bromides, the gap in r²SCAN with a U was up to 1.5 eV too narrow. We have tested no fluoride, whose gap may be several eV too narrow.", "r²SCAN+U can choose the wrong magnetic order, or give one to a crystal that really has none."], "caution": "Some of these results are doubtful; see the notes after them.", "structure": {"cell": {"a": 5.494, "b": 10.118, "c": 7.601, "beta": 109.79}, "sites": [["Ca", "4e", 0.0308, 0.02, 0.2549], ["Fe", "4e", 0.3934, 0.2457, 0.6], ["F", "4e", 0.104, 0.1196, 0.5551], ["F", "4e", 0.1434, 0.1117, 0.0037], ["F", "4e", 0.3254, 0.64, 0.3615], ["F", "4e", 0.3467, 0.2023, 0.3371], ["F", "4e", 0.3867, 0.6004, 0.8089]], "relaxed_in": "r²SCAN+U (U = 2.5 eV on Fe)", "starting_structure": "a measured one from the Crystallography Open Database"}, "values": {"infrared_active_lines": 39, "strongest_line_cm-1": 520, "its_intensity_km_per_mol": 405, "total_intensity_km_per_mol": 2377, "highest_polar_longitudinal_frequency_cm-1": 662, "lines": [{"frequency_cm-1": 54, "symmetry": "Bg", "relative_intensity": null, "raman_active": true, "kinetic_energy": "F 93%"}, {"frequency_cm-1": 61, "symmetry": "Au (∥ b)", "relative_intensity": 3, "raman_active": false, "kinetic_energy": "F 94%"}, {"frequency_cm-1": 67, "symmetry": "Ag", "relative_intensity": null, "raman_active": true, "kinetic_energy": "F 91%"}, {"frequency_cm-1": 78, "symmetry": "Bu (⊥ b)", "relative_intensity": 0, "raman_active": false, "kinetic_energy": "F 91%"}, {"frequency_cm-1": 87, "symmetry": "Bg", "relative_intensity": null, "raman_active": true, "kinetic_energy": "F 61%, Fe 23%, Ca 16%"}, {"frequency_cm-1": 87, "symmetry": "Ag", "relative_intensity": null, "raman_active": true, "kinetic_energy": "F 60%, Fe 40%"}, {"frequency_cm-1": 94, "symmetry": "Au (∥ b)", "relative_intensity": 0, "raman_active": false, "kinetic_energy": "F 96%"}, {"frequency_cm-1": 97, "symmetry": "Ag", "relative_intensity": null, "raman_active": true, "kinetic_energy": "F 89%"}, {"frequency_cm-1": 105, "symmetry": "Bg", "relative_intensity": null, "raman_active": true, "kinetic_energy": "F 85%"}, {"frequency_cm-1": 105, "symmetry": "Bu (⊥ b)", "relative_intensity": 0, "raman_active": false, "kinetic_energy": "F 94%"}, {"frequency_cm-1": 111, "symmetry": "Au (∥ b)", "relative_intensity": 0, "raman_active": false, "kinetic_energy": "F 91%"}, {"frequency_cm-1": 112, "symmetry": "Ag", "relative_intensity": null, "raman_active": true, "kinetic_energy": "F 40%, Fe 34%, Ca 27%"}, {"frequency_cm-1": 120, "symmetry": "Au (∥ b)", "relative_intensity": 0, "raman_active": false, "kinetic_energy": "Ca 65%, F 35%"}, {"frequency_cm-1": 120, "symmetry": "Bg", "relative_intensity": null, "raman_active": true, "kinetic_energy": "F 95%"}, {"frequency_cm-1": 136, "symmetry": "Ag", "relative_intensity": null, "raman_active": true, "kinetic_energy": "F 88%"}, {"frequency_cm-1": 138, "symmetry": "Bu (⊥ b)", "relative_intensity": 11, "raman_active": false, "kinetic_energy": "F 70%, Ca 24%"}, {"frequency_cm-1": 145, "symmetry": "Bg", "relative_intensity": null, "raman_active": true, "kinetic_energy": "Ca 42%, F 39%, Fe 19%"}, {"frequency_cm-1": 151, "symmetry": "Au (∥ b)", "relative_intensity": 1, "raman_active": false, "kinetic_energy": "F 80%, Fe 19%"}, {"frequency_cm-1": 152, "symmetry": "Bu (⊥ b)", "relative_intensity": 4, "raman_active": false, "kinetic_energy": "F 85%"}, {"frequency_cm-1": 158, "symmetry": "Bu (⊥ b)", "relative_intensity": 7, "raman_active": false, "kinetic_energy": "F 85%"}, {"frequency_cm-1": 158, "symmetry": "Ag", "relative_intensity": null, "raman_active": true, "kinetic_energy": "F 54%, Ca 43%"}, {"frequency_cm-1": 163, "symmetry": "Ag", "relative_intensity": null, "raman_active": true, "kinetic_energy": "F 64%, Fe 20%, Ca 17%"}, {"frequency_cm-1": 163, "symmetry": "Bg", "relative_intensity": null, "raman_active": true, "kinetic_energy": "F 67%, Fe 29%"}, {"frequency_cm-1": 173, "symmetry": "Ag", "relative_intensity": null, "raman_active": true, "kinetic_energy": "F 80%"}, {"frequency_cm-1": 176, "symmetry": "Bu (⊥ b)", "relative_intensity": 11, "raman_active": false, "kinetic_energy": "Fe 50%, F 35%, Ca 16%"}, {"frequency_cm-1": 177, "symmetry": "Au (∥ b)", "relative_intensity": 0, "raman_active": false, "kinetic_energy": "F 94%"}, {"frequency_cm-1": 187, "symmetry": "Bg", "relative_intensity": null, "raman_active": true, "kinetic_energy": "F 66%, Ca 24%"}, {"frequency_cm-1": 188, "symmetry": "Au (∥ b)", "relative_intensity": 29, "raman_active": false, "kinetic_energy": "F 54%, Ca 41%"}, {"frequency_cm-1": 189, "symmetry": "Bu (⊥ b)", "relative_intensity": 10, "raman_active": false, "kinetic_energy": "F 83%"}, {"frequency_cm-1": 193, "symmetry": "Ag", "relative_intensity": null, "raman_active": true, "kinetic_energy": "F 73%, Ca 16%"}, {"frequency_cm-1": 201, "symmetry": "Bg", "relative_intensity": null, "raman_active": true, "kinetic_energy": "F 66%, Ca 33%"}, {"frequency_cm-1": 211, "symmetry": "Ag", "relative_intensity": null, "raman_active": true, "kinetic_energy": "F 64%, Ca 35%"}, {"frequency_cm-1": 217, "symmetry": "Bg", "relative_intensity": null, "raman_active": true, "kinetic_energy": "F 85%"}, {"frequency_cm-1": 219, "symmetry": "Bu (⊥ b)", "relative_intensity": 3, "raman_active": false, "kinetic_energy": "F 69%, Ca 29%"}, {"frequency_cm-1": 222, "symmetry": "Au (∥ b)", "relative_intensity": 14, "raman_active": false, "kinetic_energy": "Ca 46%, F 39%, Fe 16%"}, {"frequency_cm-1": 225, "symmetry": "Bu (⊥ b)", "relative_intensity": 21, "raman_active": false, "kinetic_energy": "F 73%"}, {"frequency_cm-1": 229, "symmetry": "Au (∥ b)", "relative_intensity": 4, "raman_active": false, "kinetic_energy": "F 54%, Fe 27%, Ca 20%"}, {"frequency_cm-1": 239, "symmetry": "Bg", "relative_intensity": null, "raman_active": true, "kinetic_energy": "F 90%"}, {"frequency_cm-1": 240, "symmetry": "Au (∥ b)", "relative_intensity": 4, "raman_active": false, "kinetic_energy": "F 91%"}, {"frequency_cm-1": 243, "symmetry": "Ag", "relative_intensity": null, "raman_active": true, "kinetic_energy": "Ca 51%, F 46%"}, {"frequency_cm-1": 248, "symmetry": "Bg", "relative_intensity": null, "raman_active": true, "kinetic_energy": "F 95%"}, {"frequency_cm-1": 249, "symmetry": "Au (∥ b)", "relative_intensity": 16, "raman_active": false, "kinetic_energy": "F 77%, Ca 21%"}, {"frequency_cm-1": 253, "symmetry": "Ag", "relative_intensity": null, "raman_active": true, "kinetic_energy": "F 80%"}, {"frequency_cm-1": 258, "symmetry": "Ag", "relative_intensity": null, "raman_active": true, "kinetic_energy": "F 54%, Ca 27%, Fe 20%"}, {"frequency_cm-1": 265, "symmetry": "Bu (⊥ b)", "relative_intensity": 11, "raman_active": false, "kinetic_energy": "F 59%, Fe 35%"}, {"frequency_cm-1": 267, "symmetry": "Bu (⊥ b)", "relative_intensity": 79, "raman_active": false, "kinetic_energy": "F 69%, Ca 22%"}, {"frequency_cm-1": 272, "symmetry": "Bg", "relative_intensity": null, "raman_active": true, "kinetic_energy": "Ca 70%, F 23%"}, {"frequency_cm-1": 281, "symmetry": "Ag", "relative_intensity": null, "raman_active": true, "kinetic_energy": "F 76%"}, {"frequency_cm-1": 284, "symmetry": "Au (∥ b)", "relative_intensity": 2, "raman_active": false, "kinetic_energy": "F 62%, Ca 22%, Fe 15%"}, {"frequency_cm-1": 288, "symmetry": "Au (∥ b)", "relative_intensity": 0, "raman_active": false, "kinetic_energy": "F 88%"}, {"frequency_cm-1": 290, "symmetry": "Bu (⊥ b)", "relative_intensity": 20, "raman_active": false, "kinetic_energy": "F 48%, Ca 46%"}, {"frequency_cm-1": 292, "symmetry": "Bg", "relative_intensity": null, "raman_active": true, "kinetic_energy": "F 81%, Ca 16%"}, {"frequency_cm-1": 299, "symmetry": "Bg", "relative_intensity": null, "raman_active": true, "kinetic_energy": "F 49%, Fe 30%, Ca 21%"}, {"frequency_cm-1": 306, "symmetry": "Bu (⊥ b)", "relative_intensity": 1, "raman_active": false, "kinetic_energy": "F 52%, Ca 35%"}, {"frequency_cm-1": 315, "symmetry": "Ag", "relative_intensity": null, "raman_active": true, "kinetic_energy": "F 57%, Ca 24%, Fe 19%"}, {"frequency_cm-1": 320, "symmetry": "Au (∥ b)", "relative_intensity": 4, "raman_active": false, "kinetic_energy": "F 37%, Fe 33%, Ca 30%"}, {"frequency_cm-1": 322, "symmetry": "Bg", "relative_intensity": null, "raman_active": true, "kinetic_energy": "F 44%, Ca 33%, Fe 23%"}, {"frequency_cm-1": 324, "symmetry": "Ag", "relative_intensity": null, "raman_active": true, "kinetic_energy": "F 58%, Ca 26%, Fe 16%"}, {"frequency_cm-1": 341, "symmetry": "Bu (⊥ b)", "relative_intensity": 0, "raman_active": false, "kinetic_energy": "F 74%"}, {"frequency_cm-1": 366, "symmetry": "Au (∥ b)", "relative_intensity": 12, "raman_active": false, "kinetic_energy": "F 55%, Fe 38%", "motion": "stretches Fe–F"}, {"frequency_cm-1": 372, "symmetry": "Bu (⊥ b)", "relative_intensity": 29, "raman_active": false, "kinetic_energy": "F 87%", "motion": "stretches Fe–F"}, {"frequency_cm-1": 382, "symmetry": "Bg", "relative_intensity": null, "raman_active": true, "kinetic_energy": "Fe 67%, F 31%", "motion": "stretches Fe–F"}, {"frequency_cm-1": 385, "symmetry": "Au (∥ b)", "relative_intensity": 2, "raman_active": false, "kinetic_energy": "F 79%, Fe 19%", "motion": "stretches Fe–F"}, {"frequency_cm-1": 403, "symmetry": "Au (∥ b)", "relative_intensity": 1, "raman_active": false, "kinetic_energy": "F 72%, Fe 25%", "motion": "stretches Fe–F"}, {"frequency_cm-1": 413, "symmetry": "Bg", "relative_intensity": null, "raman_active": true, "kinetic_energy": "F 97%", "motion": "stretches Fe–F"}, {"frequency_cm-1": 413, "symmetry": "Ag", "relative_intensity": null, "raman_active": true, "kinetic_energy": "F 92%", "motion": "stretches Fe–F"}, {"frequency_cm-1": 420, "symmetry": "Bg", "relative_intensity": null, "raman_active": true, "kinetic_energy": "F 93%", "motion": "stretches Fe–F"}, {"frequency_cm-1": 459, "symmetry": "Bu (⊥ b)", "relative_intensity": 81, "raman_active": false, "kinetic_energy": "F 72%, Fe 24%", "motion": "stretches Fe–F"}, {"frequency_cm-1": 479, "symmetry": "Ag", "relative_intensity": null, "raman_active": true, "kinetic_energy": "F 79%, Fe 21%", "motion": "stretches Fe–F"}, {"frequency_cm-1": 488, "symmetry": "Ag", "relative_intensity": null, "raman_active": true, "kinetic_energy": "F 89%", "motion": "stretches Fe–F"}, {"frequency_cm-1": 489, "symmetry": "Bu (⊥ b)", "relative_intensity": 51, "raman_active": false, "kinetic_energy": "F 90%", "motion": "stretches Fe–F"}, {"frequency_cm-1": 514, "symmetry": "Bg", "relative_intensity": null, "raman_active": true, "kinetic_energy": "F 77%, Fe 23%", "motion": "stretches Fe–F"}, {"frequency_cm-1": 520, "symmetry": "Au (∥ b)", "relative_intensity": 100, "raman_active": false, "kinetic_energy": "F 75%, Fe 24%", "motion": "stretches Fe–F"}, {"frequency_cm-1": 524, "symmetry": "Ag", "relative_intensity": null, "raman_active": true, "kinetic_energy": "F 74%, Fe 25%", "motion": "stretches Fe–F"}, {"frequency_cm-1": 529, "symmetry": "Au (∥ b)", "relative_intensity": 8, "raman_active": false, "kinetic_energy": "F 82%, Fe 18%", "motion": "stretches Fe–F"}, {"frequency_cm-1": 543, "symmetry": "Bu (⊥ b)", "relative_intensity": 5, "raman_active": false, "kinetic_energy": "F 79%, Fe 21%", "motion": "stretches Fe–F"}, {"frequency_cm-1": 577, "symmetry": "Ag", "relative_intensity": null, "raman_active": true, "kinetic_energy": "F 93%", "motion": "stretches Fe–F"}, {"frequency_cm-1": 591, "symmetry": "Bu (⊥ b)", "relative_intensity": 44, "raman_active": false, "kinetic_energy": "F 87%", "motion": "stretches Fe–F"}, {"frequency_cm-1": 597, "symmetry": "Au (∥ b)", "relative_intensity": 0, "raman_active": false, "kinetic_energy": "F 96%", "motion": "stretches Fe–F"}, {"frequency_cm-1": 599, "symmetry": "Bg", "relative_intensity": null, "raman_active": true, "kinetic_energy": "F 94%", "motion": "stretches Fe–F"}, {"frequency_cm-1": 620, "symmetry": "Bg", "relative_intensity": null, "raman_active": true, "kinetic_energy": "F 69%, Fe 30%", "motion": "stretches Fe–F"}]}, "ground_state": {"method": "r²SCAN+U", "program": "dft", "energy_above_hull_meV_per_atom": 15, "magnetic_order": "antiferromagnetic"}, "notes_on_the_results": {"notes": ["The second strongest line, at 459 cm⁻¹, is 81% as strong as the strongest, so a small error could make them change places.", "The Born charges, as means over directions and each element's atoms, are 2.51 for Ca, 3.36 for Fe and −1.17 for F. A line's dipole needn't follow from the mean Born charges, since their principal values run from −2.11 to −0.58 for F."]}, "run_times": {"this_property": ["r²SCAN+U finite-difference Γ-point phonons with their ground state (28 atoms, 24 k-points, spin-polarised): 53 min on 16 vCPUs (AMD EPYC).", "r²SCAN+U single point with Berry-phase polarisation, 43 runs (28 atoms, 45 k-points, spin-polarised): 1.7 to 4.0 min each on 16 vCPUs (AMD EPYC), summing to 1.8 h.", "HSE06 single point (28 atoms, 6 k-points, spin-polarised): 42 s on 16 vCPUs (AMD EPYC).", "HSE06 DFPT permittivity and Born charges with their ground state (28 atoms, 6 k-points, spin-polarised): 12 min on 16 vCPUs (AMD EPYC).", "Together these used 46 vCPU-hours."]}}